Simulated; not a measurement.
{"formula": "Y2CuGe4", "space_group": "Amm2", "property": "Bader charges", "method": {"name": "r²SCAN, with Bader's analysis of the density", "program": "our DFT code", "known_error": "In our tests on over 100 crystals, our DFT code's and VASP's mean charges of an element differed by 0.01 e in the median, and by about 0.3 e at most, in perchlorates, where our DFT code's match a calculation with all the electrons."}, "notes": ["Sites are numbered by element in the order of the structure's list, and are given only where an element's atoms differ by 0.05 e or more.", "A Bader charge is not an oxidation state: in a salt it's usually smaller, and in an alloy it also counts how the atoms share the space.", "Our own script averages the atoms' charges, and gives any maximum of the density on a bond between two like atoms of a non-metal or metalloid to those atoms.", "Electrons between the atoms, as in an electride, count as an atom's unless the density has a maximum there."], "structure": {"cell": {"a": 3.977, "b": 4.067, "c": 16.971}, "sites": [["Y", "2a", 0, 0, 0], ["Y", "2b", 0.5, 0, 0.2111], ["Cu", "2a", 0, 0, 0.7835], ["Ge", "2a", 0, 0, 0.3644], ["Ge", "2a", 0, 0, 0.6459], ["Ge", "2b", 0.5, 0, 0.557], ["Ge", "2b", 0.5, 0, 0.8644]], "relaxed_in": "r²SCAN", "starting_structure": "a calculated one, made by putting other elements into a structure from the Materials Project or the Crystallography Open Database and relaxing it with the learned potential PET-OMat"}, "values": {"mean_charges_e": {"Y": 1.67, "Cu": -0.4, "Ge": -0.73}, "charges_of_unlike_sites_e": {"Ge1": -0.53, "Ge2": -0.97, "Ge3": -0.92, "Ge4": -0.52}, "mean_basin_volumes_Å3": {"Y": 15.8, "Cu": 14.6, "Ge": 22.8}}, "ground_state": {"method": "r²SCAN", "program": "our DFT code", "energy_above_hull_meV_per_atom": 22, "magnetic_order": "none"}, "run_times": {"this_property": ["Our DFT code, r²SCAN single point with Bader charges (7 atoms, 630 k-points): 45 s on 4 vCPUs (AMD EPYC)."]}}